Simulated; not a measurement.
{"formula": "La2Sn3Bi3", "space_group": "Pmmm", "property": "optical response and colour of a metal", "method": {"name": "r²SCAN+rVV10", "program": "dft", "known_error": "In our tests on 21 metals, its reflectance near 633 nm missed the measured one by 4 percentage points in the median, but by 19 to 28 in copper, TiN and AuAl₂, and in an earlier test by 38 in VN."}, "notes": ["The spectrum is that of independent particles, without local fields or spin–orbit coupling. The free electrons' damping isn't calculated, but taken as 0.1 eV. The transitions between bands are smeared by 0.1 eV, and their lifetimes, which would smooth peaks and dips, are left out.", "A reflectance is a flat surface's at normal incidence, and the colour is that of its mirror reflection in daylight. They and ε are means over polarisations. The film is free-standing and has that mean ε, and the sunlight is AM1.5G. The sphere is far smaller than the wavelength, and a value for a range is a mean over photon energy.", "r²SCAN+rVV10 misplaces the f levels of La, so the transitions from or to them are unreliable.", "The lowest plasmon is taken as the first energy at which ε₁ rises through zero with an ε₂ under 2, or under 5 if that zero is sharp. The strongest peak of energy loss can lie far higher. Over 8 eV ε₁ often grazes zero, so the plasmon can be many eV wide, and another zero could have counted. Its energy hasn't been tested against measurement."], "values": {"unscreened_plasma_energy_of_free_electrons_eV": 6.23, "least_unscreened_plasma_energy_over_polarisations_eV": 5.99, "polarisation_of_plasmon_and_onset": "none, as they are those of the mean ε", "lowest_plasmon_eV": 13.42, "interband_onset_eV": null, "reflectance_percent": {"450 nm": 63, "550 nm": 66, "633 nm": 65, "650 nm": 65}, "permittivity_at_633_nm": {"ε1": -10, "ε2": 22}, "interband_ε2": {"0.5 eV": 104, "0.75 eV": 66, "1 eV": 40, "1.25 eV": 25, "1.5 eV": 19, "2 eV": 21, "3 eV": 14, "5 eV": 6.0}, "plasmonic_quality_−ε1/ε2_at_633_nm": 0.46, "colour_CIELAB": {"L*": 85, "a*": -1, "b*": 2, "C*": 2}, "sunlight_absorbed_by_an_opaque_piece_percent": 27, "daylight_through_a_10_nm_film_percent": 20, "width_of_hyperbolic_range_eV": 0.0, "absorption_of_a_small_sphere_in_water_um2_per_um3": {"400 to 700 nm": 14, "700 to 1350 nm": 3.5}, "mean_interband_ε2_from_800_to_2500_nm": 46}, "structure": {"cell": {"a": 4.667, "b": 4.935, "c": 10.128}, "sites": [["La", "2q", 0, 0, 0.2427], ["Sn", "1b", 0.5, 0, 0], ["Sn", "1e", 0, 0.5, 0], ["Sn", "1g", 0, 0.5, 0.5], ["Bi", "1d", 0.5, 0, 0.5], ["Bi", "2t", 0.5, 0.5, 0.2418]], "relaxed_in": "r²SCAN+rVV10", "starting_structure": "a calculated one, made by putting other elements into a structure from the Materials Project or the Crystallography Open Database and relaxing it with the learned potential PET-OMat"}, "ground_state": {"method": "r²SCAN+rVV10", "program": "dft", "energy_above_hull_meV_per_atom": 57, "magnetic_order": "none"}, "notes_on_the_results": {"notes": ["The free electrons' plasma energy is 6.23 eV (6.0 along a, 6.1 along b and 6.6 along c). With the transitions between bands, the lowest plasmon lies at 13.42 eV, where the mean ε₁ rises through zero and ε₂, with the free electrons' part, is 0.44.", "The mean ε₂ of the transitions between bands is already over 1 at 0.3 eV, the lowest energy that is looked at, so no onset is given. A clear window, in which it stays under 1 just above the plasmon, is looked for only where the plasmon lies under 5 eV.", "At 633 nm, depending on the polarisation, it reflects 63% along a, 67% along b and 65% along c, a contrast of 4 points.", "The absorption of a small sphere of it in water has no strong, clear peak between 0.5 and 5 eV, but rises to 88 μm² per μm³ by 5 eV. The sphere's plasmon needs ε₁ near −3.5 and a small ε₂."]}, "run_times": {"this_property": ["r²SCAN+rVV10 single point with independent-particle optics (8 atoms, 252 k-points, 126-point k-mesh for the optics, 144 bands, k·p interpolation between the k-points): 2.1 min on 4 vCPUs (AMD EPYC)."]}}